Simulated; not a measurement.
{"formula": "CuPd3O8", "space_group": "C2/m", "property": "orbital make-up of the electronic states", "method": {"name": "r²SCAN+rVV10, with Löwdin's projections of the states", "program": "our DFT code", "known_error": "In our tests on 61 crystals, our DFT code and VASP agreed within 0.05 eV on a centre and 1 point on a share nine times in ten, but another choice of orbitals often changes a share by 10 to 60% of itself, and typically moves a centre by 0.1 eV, or by 0.3 for an early metal's d and 0.7 for a metal's p."}, "notes": ["Our DFT code projects the states on free atoms' orbitals, made orthogonal by Löwdin's method, and our own script averages over energy, so counts and shares are approximate.", "A shell's centre is the mean energy of the middle 80% of its filled states, over all its element's atoms, and its marks are the means around their 10% and 90% points. Its count includes its share of the bonds, so a formally empty shell has one too.", "What a shell has below the lowest energy that is counted, as in the 2s bands of N, O and F, is left out, so its count can be short.", "Energies are from the valence-band top, and states are counted down to −12 eV. A shell may have gaps between its marks, so its centre is a mean and needn't be a level. Weight in a distant band can pull a mark far out, and the centre too.", "The shares of the highest filled and the lowest empty state are means over any states that are degenerate with them. Those within 0.3 eV can differ, since a flatter band nearby can outweigh that state.", "The rest of the states lies in shells that aren't named, such as most elements' outer s, or in no orbital, as between the atoms. Most metals' empty p shells aren't projected on, so their neighbours' counts and shares take in part of that weight.", "The remaining notes are on the crystal's structure and ground state.", "r²SCAN binds monovalent Cu in oxides too weakly against divalent Cu and the metal, by about 0.1 eV for each Cu atom in our test against measurement. So it makes Cu₂O unstable against CuO and Cu, though the real one is stable.", "Without a U, the gap in r²SCAN+rVV10 of a compound with moments on an open d shell can be several times too narrow.", "r²SCAN+rVV10 can choose the wrong magnetic order, or give one to a crystal that really has none."], "structure": {"cell": {"a": 9.162, "b": 5.986, "c": 5.499, "beta": 118.03}, "sites": [["Cu", "2a", 0, 0, 0], ["Pd", "2b", 0, 0.5, 0], ["Pd", "4f", 0.25, 0.25, 0.5], ["O", "4i", 0.2534, 0, 0.2646], ["O", "4i", 0.2568, 0, 0.7455], ["O", "8j", 0.0091, 0.2369, 0.2352]], "relaxed_in": "r²SCAN+rVV10", "starting_structure": "a calculated one from the Alexandria database"}, "values": {"filled_shells": {"Cu 3d": {"electrons_per_atom": 8.9, "centre_eV": -3.96, "lower_mark_eV": -6.2, "upper_mark_eV": -1.9}, "Pd 4d": {"electrons_per_atom": 7.8, "centre_eV": -3.96, "lower_mark_eV": -6.7, "upper_mark_eV": -1.1}, "O 2p": {"electrons_per_atom": 4.7, "centre_eV": -3.48, "lower_mark_eV": -6.5, "upper_mark_eV": -0.9}}, "shares_within_0.3_eV_of_the_valence_band_top_percent": {"O 2p": 67, "Pd 4d": 21, "Cu 3d": 10, "the rest": 3}, "shares_within_0.3_eV_of_the_conduction_band_bottom_percent": {"O 2p": 63, "Cu 3d": 27, "Pd 4d": 7, "the rest": 3}, "shares_of_the_highest_filled_state_percent": {"O 2p": 72, "Cu 3d": 14, "Pd 4d": 12, "the rest": 2}, "shares_of_the_lowest_empty_state_percent": {"O 2p": 61, "Cu 3d": 32, "Pd 4d": 4, "the rest": 4}}, "ground_state": {"method": "r²SCAN+rVV10", "program": "our DFT code", "energy_above_hull_meV_per_atom": 122, "magnetic_order": "antiferromagnetic"}, "notes_on_the_results": {"notes": ["The remaining notes are on the crystal's structure and ground state.", "The crystal's relaxation began in space group R-3m with 12 atoms in the primitive cell, and didn't keep that symmetry.", "Against the structure on which the magnetic orders were first compared, the lowest one's relaxation shifts atoms by up to 0.12 Å."]}, "run_times": {"this_property": ["Our DFT code, r²SCAN+rVV10 single point with density of states (24 atoms, 6×6×6 k-mesh, 12×12×12 k-mesh for the density of states, spin-polarised): 5.3 min on 16 vCPUs (AMD EPYC)."]}}